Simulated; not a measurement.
{"formula": "Zn5Al2S8", "space_group": "I-4m2", "property": "electric field gradients and quadrupole couplings", "method": {"name": "r²SCAN", "program": "dft", "known_error": "In our tests on 74 crystals, 83 quadrupole couplings of various elements lay typically 10% from the measured ones, and within 25% four times in five, though small ones can be far off."}, "notes": ["The gradients are for atoms at rest. Vzz is the tensor's principal value of largest size. A coupling is the size of eQVzz/h, for the isotope's tabulated quadrupole moment Q (Stone, IAEA, INDC(NDS)-0833, 2021). A site's number counts its element's sites in the structure's order.", "The remaining notes are on the crystal's structure and ground state.", "The gap in r²SCAN is typically 20 to 30% too narrow, by our tests."], "structure": {"cell": {"a": 7.563, "c": 10.525}, "sites": [["Zn", "2a", 0, 0, 0], ["Zn", "8h", 0.2377, 0.7377, 0.25], ["Al", "4f", 0, 0.5, 0.0085], ["S", "8i", 0.2446, 0, 0.6147], ["S", "8i", 0.2554, 0, 0.1247]], "relaxed_in": "r²SCAN", "starting_structure": "a calculated one, made by putting other elements into a structure from the Materials Project or the Crystallography Open Database and relaxing it with the learned potential PET-OMat"}, "values": {"sites": {"Zn1": {"Vzz_1e21_V_per_m2": 1.39, "asymmetry": 0.0, "isotope": "67Zn", "quadrupole_coupling_size_MHz": 4.11, "highest_NQR_line_MHz": 1.23}, "Zn2": {"Vzz_1e21_V_per_m2": 4.25, "asymmetry": 0.77, "isotope": "67Zn", "quadrupole_coupling_size_MHz": 12.5, "highest_NQR_line_MHz": 3.44}, "Al": {"Vzz_1e21_V_per_m2": -1.93, "asymmetry": 0.76, "Vzz_axis": "at right angles to c", "isotope": "27Al", "quadrupole_coupling_size_MHz": 6.83, "highest_NQR_line_MHz": 1.88}, "S1": {"Vzz_1e21_V_per_m2": -7.09, "asymmetry": 0.2, "isotope": "33S", "quadrupole_coupling_size_MHz": 11.9, "highest_NQR_line_MHz": 5.99}, "S2": {"Vzz_1e21_V_per_m2": 2.23, "asymmetry": 0.25, "isotope": "33S", "quadrupole_coupling_size_MHz": 3.74, "highest_NQR_line_MHz": 1.89}}}, "ground_state": {"method": "r²SCAN", "program": "dft", "energy_above_hull_meV_per_atom": 28, "magnetic_order": "none"}, "notes_on_the_results": {"notes": ["By Löwdin's projections, Al's p orbital along the axis of Vzz holds 0.55 electrons, and the two across it 0.54 each on average. These counts move charge from anions to cations, so they compare only between sites with like neighbours, and to about 0.03 electron. In our tests an imbalance of under 0.2 electron followed the gradient poorly."]}, "run_times": {"this_property": ["r²SCAN single point with electric field gradients (15 atoms, 5×5×5 k-mesh): 15 s on 4 vCPUs (AMD EPYC).", "r²SCAN single point (15 atoms, 5×5×5 k-mesh): 18 s on 4 vCPUs (AMD EPYC).", "Together these used 2.2 vCPU-minutes."]}}